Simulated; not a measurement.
{"formula": "Co2F5", "space_group": "P-1", "property": "electric field gradients and quadrupole couplings", "method": {"name": "r²SCAN+U (U = 2.3 eV on Co)", "program": "dft", "known_error": "In our tests on 74 crystals, none a known magnet or with a U, 83 quadrupole couplings lay typically 10% from the measured ones, but small ones can be far off, and in four salts with nearly degenerate d orbitals Fe's Mössbauer splittings were mostly 1.6 to 3 times too large."}, "notes": ["The gradients are for atoms at rest. Vzz is the tensor's principal value of largest size. A coupling is the size of eQVzz/h, for the isotope's tabulated quadrupole moment Q (Stone, IAEA, INDC(NDS)-0833, 2021). A site's number counts its element's sites in the structure's order.", "The gradients are those of the magnetic state, whose order, uneven filling of the orbitals or slight distortion can give a site a gradient or an asymmetry that the structure's symmetry forbids. Where it makes a site's atoms differ, the largest is given. An NQR line leaves out the hyperfine field of that order, which would split it.", "The remaining notes are on the crystal's structure and ground state.", "In our tests on five chlorides and bromides, the gap in r²SCAN with a U was up to 1.5 eV too narrow. We have tested no fluoride, whose gap may be several eV too narrow.", "r²SCAN+U can choose the wrong magnetic order, or give one to a crystal that really has none.", "With a U, an order of the d orbitals can distort a crystal far more than it really does."], "caution": "Some of these results are doubtful; see the notes after them.", "structure": {"cell": {"a": 4.774, "b": 5.493, "c": 6.722, "alpha": 102.73, "beta": 109.42, "gamma": 90.4}, "sites": [["Co", "2i", 0.1004, 0.2168, 0.2172], ["Co", "2i", 0.3912, 0.2882, 0.7823], ["F", "2i", 0.0186, 0.4656, 0.7177], ["F", "2i", 0.1618, 0.9583, 0.7073], ["F", "2i", 0.2183, 0.8801, 0.0916], ["F", "2i", 0.3652, 0.3654, 0.0954], ["F", "2i", 0.4027, 0.2457, 0.4873]], "relaxed_in": "r²SCAN+U (U = 2.3 eV on Co)", "starting_structure": "a calculated one from the Alexandria database"}, "values": {"sites": {"Co1": {"Vzz_1e21_V_per_m2": 20.5, "asymmetry": 0.1, "Vzz_axis": "at 35° to its shortest bond (to F)", "isotope": "59Co", "quadrupole_coupling_size_MHz": 209, "highest_NQR_line_MHz": 44.7}, "Co2": {"Vzz_1e21_V_per_m2": 9.22, "asymmetry": 0.25, "Vzz_axis": "at 55° to its shortest bond (to F)", "isotope": "59Co", "quadrupole_coupling_size_MHz": 93.6, "highest_NQR_line_MHz": 19.9}, "F1": {"Vzz_1e21_V_per_m2": 12.1, "asymmetry": 0.2}, "F2": {"Vzz_1e21_V_per_m2": 11.9, "asymmetry": 0.29}, "F3": {"Vzz_1e21_V_per_m2": -8.87, "asymmetry": 0.27}, "F4": {"Vzz_1e21_V_per_m2": -8.88, "asymmetry": 0.9}, "F5": {"Vzz_1e21_V_per_m2": 11.4, "asymmetry": 0.14}}}, "ground_state": {"method": "r²SCAN+U", "program": "dft", "energy_above_hull_meV_per_atom": 28, "magnetic_order": "ferrimagnetic"}, "notes_on_the_results": {"notes": ["By Löwdin's projections, Co1's d orbitals hold 6.73 electrons, and dxy + dx²−y² − (dxz + dyz)/2 − dz² is +0.74, with z along the axis of Vzz; Co2's d orbitals hold 7.16 electrons, and dxy + dx²−y² − (dxz + dyz)/2 − dz² is +0.35, with z along the axis of Vzz. These counts move charge from anions to cations, so they compare only between sites with like neighbours, and to about 0.03 electron. A positive imbalance makes Vzz more positive, but uneven p orbitals, which aren't counted, often outweigh it.", "Where the asymmetry is near 1, Vzz's sign and axis say little.", "The remaining notes are on the crystal's structure and ground state.", "The crystal's relaxation began in space group C2/c with 14 atoms in the primitive cell, and didn't keep that symmetry.", "The electrons with a U may settle in several states, and this is the lowest that a search found in this cell."]}, "run_times": {"this_property": ["r²SCAN+U single point with electric field gradients (14 atoms, 288 k-points, spin-polarised): 43 s on 16 vCPUs (AMD EPYC).", "r²SCAN+U single point (14 atoms, 288 k-points, spin-polarised): 49 s on 16 vCPUs (AMD EPYC).", "Together these used 25 vCPU-minutes."]}}